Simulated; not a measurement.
{"material": "amorphous Si₀.₆B₀.₄O₀.₇₂N₀.₇₂ on GaN", "family": "amorphous insulators on GaN and silicon carbide", "design": {"channel": "GaN", "host": "Si", "guest": "B", "share": 0.4, "nitrogen": 0.5}, "what": "one periodic stack of amorphous Si₀.₆B₀.₄O₀.₇₂N₀.₇₂ and GaN(0001), with two interfaces", "formula": "Ga120B23H18N165O44Si34", "method": "Quenched from the melt with the learned potential PET-MAD, and partly relaxed in r²SCAN with the channel's inner planes held. The barriers use this stack's line-up, HSE06 edges for the channel, and dielectric-dependent PBE0 edges for the vibrating glass. The channel is two mirrored halves, whose backs are capped with hydrogen and face each other across a gap.", "check_against_measurements": {"summary": "Barriers for holes were compared with 18 photoemission values from three groups, mostly of simple oxides on GaN. A change of insulator within one group's values was 0.63 eV off, against 1.03 eV for predicting no change, but among the metal oxides alone it was hardly better than predicting no change. Barriers for electrons failed the same check (1.6 eV off, no better than no change), and oxynitrides, the interface's own dipole and the other properties are unchecked.", "properties": {"barrier for holes": {"bar": "missed, with an error in a change of 0.63 eV, where 0.5 was allowed and predicting no change gives 1.03", "least_change_taken_as_resolved": "0.65 eV"}}, "failed": {"barrier for electrons": "an error in a change of 1.63 eV, against a bar of 0.50 and 1.60 for predicting no change"}}, "known_limit": "Against 12 measured cases on GaN and SiC, ten of this method's conduction edges were within about 0.8 eV, as often high as low. MgO's was about 3 eV too low, and that of an oxide of Al and Ti 1.5 eV too high. So a change in the barrier for electrons between insulators was no better than predicting none.", "caveats": ["By our own rule, a cell is partly crystallised if its cations' strongest Bragg peak is over half a perfect crystal's. Glassy ones have 0.15 to 0.4 of it, and some lie between.", "The hybrid's gaps of these glasses can miss those of real films by about 2 eV either way. Silica's is 9.9 eV against a measured 8.9 (Afanas'ev and Stesmans, 2000), and MgO's barriers on GaN are 2.3 eV for holes and 0.1 for electrons, against a measured 1.2 and 2.8 (Supardan and colleagues, 2019)."], "against_photoemission": "This very pair wasn't compared. In the check's SiO₂ on GaN, the barrier for holes is within 0.1 eV of the median of 2 series of measurements (whose values span 1.2 eV). In the check's Si₃N₄ on GaN, the barrier for holes is 0.53 eV above one group's measured value. Nitrogen moves the valence edge, and this design may miss by another amount.", "quench_ps": 13.8, "partly_crystallised": false, "strongest_bragg_peak_of_the_cations": 0.129, "barriers_ev": {"electrons": 2.015, "holes": 1.565}, "r2scan_gap_at_one_k_point_ev": 0.847, "largest_force_left_ev_angstrom": 0.12, "structure_from_learned_potential": {"lattice_angstrom": [[9.567, 5.524, 0.0], [-9.567, 5.524, 0.0], [0.0, 0.0, 46.746]], "sites_fractional": [["Ga", 0.0033, 0.5043, 0.6], ["Ga", 0.1694, 0.8397, 0.5977], ["Ga", 0.0006, 0.9983, 0.5957], ["Ga", 0.1732, 0.3373, 0.601], ["Ga", 0.3399, 0.6713, 0.5999], ["Ga", 0.3318, 0.1667, 0.6035], ["Ga", 0.5037, 0.4953, 0.6009], ["Ga", 0.6659, 0.8291, 0.5978], ["Ga", 0.5006, 0.0029, 0.5997], ["Ga", 0.6666, 0.3352, 0.6026], ["Ga", 0.838, 0.6636, 0.6009], ["Ga", 0.8394, 0.1647, 0.5988], ["N", 0.1724, 0.6723, 0.5871], ["N", 0.3347, 0.005, 0.5865], ["N", 0.1686, 0.1698, 0.5868], ["N", 0.3392, 0.5034, 0.5861], ["N", 0.5011, 0.8371, 0.5857], ["N", 0.4984, 0.3253, 0.5864], ["N", 0.6709, 0.6627, 0.5868], ["N", 0.8312, 0.9982, 0.5847], ["N", 0.6727, 0.1694, 0.5884], ["N", 0.8346, 0.4975, 0.5863], ["N", 0.0015, 0.8305, 0.584], ["N", 0.0047, 0.3355, 0.5877], ["Ga", 0.1677, 0.6674, 0.5447], ["Ga", 0.3336, 0.0018, 0.5447], ["Ga", 0.1687, 0.1683, 0.5448], ["Ga", 0.3347, 0.5005, 0.5447], ["Ga", 0.4995, 0.8337, 0.5442], ["Ga", 0.4996, 0.3317, 0.5452], ["Ga", 0.6673, 0.665, 0.5449], ["Ga", 0.8325, 0.9997, 0.5435], ["Ga", 0.6674, 0.168, 0.5453], ["Ga", 0.8328, 0.4996, 0.5449], ["Ga", 0.9995, 0.8318, 0.5434], ["Ga", 0.0013, 0.334, 0.5449], ["N", 0.0, 0.5, 0.531], ["N", 0.1667, 0.8333, 0.531], ["N", 0.0, 0.0, 0.531], ["N", 0.1667, 0.3333, 0.531], ["N", 0.3333, 0.6667, 0.531], ["N", 0.3333, 0.1667, 0.531], ["N", 0.5, 0.5, 0.531], ["N", 0.6667, 0.8333, 0.531], ["N", 0.5, 0.0, 0.531], ["N", 0.6667, 0.3333, 0.531], ["N", 0.8333, 0.6667, 0.531], ["N", 0.8333, 0.1667, 0.531], ["Ga", 0.0, 0.5, 0.4891], ["Ga", 0.1667, 0.8333, 0.4891], ["Ga", 0.0, 0.0, 0.4891], ["Ga", 0.1667, 0.3333, 0.4891], ["Ga", 0.3333, 0.6667, 0.4891], ["Ga", 0.3333, 0.1667, 0.4891], ["Ga", 0.5, 0.5, 0.4891], ["Ga", 0.6667, 0.8333, 0.4891], ["Ga", 0.5, 0.0, 0.4891], ["Ga", 0.6667, 0.3333, 0.4891], ["Ga", 0.8333, 0.6667, 0.4891], ["Ga", 0.8333, 0.1667, 0.4891], ["N", 0.1667, 0.6667, 0.4754], ["N", 0.3333, 1.0, 0.4754], ["N", 0.1667, 0.1667, 0.4754], ["N", 0.3333, 0.5, 0.4754], ["N", 0.5, 0.8333, 0.4754], ["N", 0.5, 0.3333, 0.4754], ["N", 0.6667, 0.6667, 0.4754], ["N", 0.8333, 1.0, 0.4754], ["N", 0.6667, 0.1667, 0.4754], ["N", 0.8333, 0.5, 0.4754], ["N", 0.0, 0.8333, 0.4754], ["N", 1.0, 0.3333, 0.4754], ["Ga", 0.1667, 0.6667, 0.4335], ["Ga", 0.3333, 1.0, 0.4335], ["Ga", 0.1667, 0.1667, 0.4335], ["Ga", 0.3333, 0.5, 0.4335], ["Ga", 0.5, 0.8333, 0.4335], ["Ga", 0.5, 0.3333, 0.4335], ["Ga", 0.6667, 0.6667, 0.4335], ["Ga", 0.8333, 1.0, 0.4335], ["Ga", 0.6667, 0.1667, 0.4335], ["Ga", 0.8333, 0.5, 0.4335], ["Ga", 0.0, 0.8333, 0.4335], ["Ga", 1.0, 0.3333, 0.4335], ["N", 0.0, 0.5, 0.4198], ["N", 0.1667, 0.8333, 0.4198], ["N", 0.0, 0.0, 0.4198], ["N", 0.1667, 0.3333, 0.4198], ["N", 0.3333, 0.6667, 0.4198], ["N", 0.3333, 0.1667, 0.4198], ["N", 0.5, 0.5, 0.4198], ["N", 0.6667, 0.8333, 0.4198], ["N", 0.5, 0.0, 0.4198], ["N", 0.6667, 0.3333, 0.4198], ["N", 0.8333, 0.6667, 0.4198], ["N", 0.8333, 0.1667, 0.4198], ["Ga", 0.0, 0.5, 0.378], ["Ga", 0.1667, 0.8333, 0.378], ["Ga", 0.0, 0.0, 0.378], ["Ga", 0.1667, 0.3333, 0.378], ["Ga", 0.3333, 0.6667, 0.378], ["Ga", 0.3333, 0.1667, 0.378], ["Ga", 0.5, 0.5, 0.378], ["Ga", 0.6667, 0.8333, 0.378], ["Ga", 0.5, 0.0, 0.378], ["Ga", 0.6667, 0.3333, 0.378], ["Ga", 0.8333, 0.6667, 0.378], ["Ga", 0.8333, 0.1667, 0.378], ["N", 0.1667, 0.6667, 0.3643], ["N", 0.3333, 1.0, 0.3643], ["N", 0.1667, 0.1667, 0.3643], ["N", 0.3333, 0.5, 0.3643], ["N", 0.5, 0.8333, 0.3643], ["N", 0.5, 0.3333, 0.3643], ["N", 0.6667, 0.6667, 0.3643], ["N", 0.8333, 1.0, 0.3643], ["N", 0.6667, 0.1667, 0.3643], ["N", 0.8333, 0.5, 0.3643], ["N", 0.0, 0.8333, 0.3643], ["N", 1.0, 0.3333, 0.3643], ["H", 0.3333, 1.0, 0.3425], ["H", 0.1667, 0.1667, 0.3425], ["H", 0.3333, 0.5, 0.3425], ["H", 0.5, 0.8333, 0.3425], ["H", 0.6667, 0.6667, 0.3425], ["H", 0.6667, 0.1667, 0.3425], ["H", 0.8333, 0.5, 0.3425], ["H", 0.0, 0.8333, 0.3425], ["H", 1.0, 0.3333, 0.3425], ["Ga", 0.9883, 0.4941, 0.9982], ["Ga", 0.1596, 0.8336, 0.0016], ["Ga", 0.006, 0.0014, 0.0017], ["Ga", 0.1694, 0.3376, 0.0012], ["Ga", 0.327, 0.6721, 0.9992], ["Ga", 0.3355, 0.1694, 0.9996], ["Ga", 0.4996, 0.4946, 0.0026], ["Ga", 0.6634, 0.8285, 0.0007], ["Ga", 0.4974, 0.001, 0.9988], ["Ga", 0.6669, 0.3331, 0.999], ["Ga", 0.8343, 0.6666, 0.0028], ["Ga", 0.8339, 0.165, 0.9977], ["N", 0.1561, 0.6624, 0.0135], ["N", 0.329, 0.998, 0.014], ["N", 0.1713, 0.1715, 0.015], ["N", 0.3351, 0.5071, 0.0126], ["N", 0.4998, 0.8346, 0.0126], ["N", 0.501, 0.3296, 0.0153], ["N", 0.666, 0.6674, 0.0149], ["N", 0.8321, 0.9965, 0.0125], ["N", 0.6678, 0.1631, 0.0128], ["N", 0.8274, 0.4971, 0.0151], ["N", 0.9976, 0.8341, 0.0157], ["N", 0.9978, 0.3331, 0.0129], ["Ga", 0.1644, 0.6654, 0.0552], ["Ga", 0.333, 0.0002, 0.0554], ["Ga", 0.1684, 0.1676, 0.056], ["Ga", 0.3335, 0.5013, 0.0553], ["Ga", 0.5, 0.8339, 0.0551], ["Ga", 0.5006, 0.3321, 0.056], ["Ga", 0.667, 0.6671, 0.0562], ["Ga", 0.8331, 0.0, 0.055], ["Ga", 0.6671, 0.1663, 0.0547], ["Ga", 0.8324, 0.4986, 0.0559], ["Ga", 0.0001, 0.8336, 0.0567], ["Ga", 0.9991, 0.3335, 0.0549], ["N", 0.0, 0.5, 0.0693], ["N", 0.1667, 0.8333, 0.0693], ["N", 0.0, 0.0, 0.0693], ["N", 0.1667, 0.3333, 0.0693], ["N", 0.3333, 0.6667, 0.0693], ["N", 0.3333, 0.1667, 0.0693], ["N", 0.5, 0.5, 0.0693], ["N", 0.6667, 0.8333, 0.0693], ["N", 0.5, 0.0, 0.0693], ["N", 0.6667, 0.3333, 0.0693], ["N", 0.8333, 0.6667, 0.0693], ["N", 0.8333, 0.1667, 0.0693], ["Ga", 0.0, 0.5, 0.1111], ["Ga", 0.1667, 0.8333, 0.1111], ["Ga", 0.0, 0.0, 0.1111], ["Ga", 0.1667, 0.3333, 0.1111], ["Ga", 0.3333, 0.6667, 0.1111], ["Ga", 0.3333, 0.1667, 0.1111], ["Ga", 0.5, 0.5, 0.1111], ["Ga", 0.6667, 0.8333, 0.1111], ["Ga", 0.5, 0.0, 0.1111], ["Ga", 0.6667, 0.3333, 0.1111], ["Ga", 0.8333, 0.6667, 0.1111], ["Ga", 0.8333, 0.1667, 0.1111], ["N", 0.1667, 0.6667, 0.1248], ["N", 0.3333, 1.0, 0.1248], ["N", 0.1667, 0.1667, 0.1248], ["N", 0.3333, 0.5, 0.1248], ["N", 0.5, 0.8333, 0.1248], ["N", 0.5, 0.3333, 0.1248], ["N", 0.6667, 0.6667, 0.1248], ["N", 0.8333, 1.0, 0.1248], ["N", 0.6667, 0.1667, 0.1248], ["N", 0.8333, 0.5, 0.1248], ["N", 0.0, 0.8333, 0.1248], ["N", 1.0, 0.3333, 0.1248], ["Ga", 0.1667, 0.6667, 0.1667], ["Ga", 0.3333, 1.0, 0.1667], ["Ga", 0.1667, 0.1667, 0.1667], ["Ga", 0.3333, 0.5, 0.1667], ["Ga", 0.5, 0.8333, 0.1667], ["Ga", 0.5, 0.3333, 0.1667], ["Ga", 0.6667, 0.6667, 0.1667], ["Ga", 0.8333, 1.0, 0.1667], ["Ga", 0.6667, 0.1667, 0.1667], ["Ga", 0.8333, 0.5, 0.1667], ["Ga", 0.0, 0.8333, 0.1667], ["Ga", 1.0, 0.3333, 0.1667], ["N", 0.0, 0.5, 0.1804], ["N", 0.1667, 0.8333, 0.1804], ["N", 0.0, 0.0, 0.1804], ["N", 0.1667, 0.3333, 0.1804], ["N", 0.3333, 0.6667, 0.1804], ["N", 0.3333, 0.1667, 0.1804], ["N", 0.5, 0.5, 0.1804], ["N", 0.6667, 0.8333, 0.1804], ["N", 0.5, 0.0, 0.1804], ["N", 0.6667, 0.3333, 0.1804], ["N", 0.8333, 0.6667, 0.1804], ["N", 0.8333, 0.1667, 0.1804], ["Ga", 0.0, 0.5, 0.2222], ["Ga", 0.1667, 0.8333, 0.2222], ["Ga", 0.0, 0.0, 0.2222], ["Ga", 0.1667, 0.3333, 0.2222], ["Ga", 0.3333, 0.6667, 0.2222], ["Ga", 0.3333, 0.1667, 0.2222], ["Ga", 0.5, 0.5, 0.2222], ["Ga", 0.6667, 0.8333, 0.2222], ["Ga", 0.5, 0.0, 0.2222], ["Ga", 0.6667, 0.3333, 0.2222], ["Ga", 0.8333, 0.6667, 0.2222], ["Ga", 0.8333, 0.1667, 0.2222], ["N", 0.1667, 0.6667, 0.2359], ["N", 0.3333, 1.0, 0.2359], ["N", 0.1667, 0.1667, 0.2359], ["N", 0.3333, 0.5, 0.2359], ["N", 0.5, 0.8333, 0.2359], ["N", 0.5, 0.3333, 0.2359], ["N", 0.6667, 0.6667, 0.2359], ["N", 0.8333, 1.0, 0.2359], ["N", 0.6667, 0.1667, 0.2359], ["N", 0.8333, 0.5, 0.2359], ["N", 0.0, 0.8333, 0.2359], ["N", 1.0, 0.3333, 0.2359], ["H", 0.3333, 1.0, 0.2577], ["H", 0.1667, 0.1667, 0.2577], ["H", 0.3333, 0.5, 0.2577], ["H", 0.5, 0.8333, 0.2577], ["H", 0.6667, 0.6667, 0.2577], ["H", 0.6667, 0.1667, 0.2577], ["H", 0.8333, 0.5, 0.2577], ["H", 0.0, 0.8333, 0.2577], ["H", 1.0, 0.3333, 0.2577], ["O", 0.8942, 0.1345, 0.6397], ["N", 0.4823, 0.5901, 0.8357], ["N", 0.8424, 0.6829, 0.9615], ["N", 0.675, 0.3037, 0.9583], ["N", 0.7087, 0.7109, 0.8682], ["Si", 0.9773, 0.664, 0.948], ["Si", 0.4674, 0.6459, 0.7521], ["O", 0.4987, 0.9741, 0.8756], ["N", 0.8179, 0.413, 0.9122], ["N", 0.5424, 0.303, 0.7654], ["N", 0.022, 0.8339, 0.7856], ["B", 0.9009, 0.013, 0.6485], ["N", 0.0499, 0.3824, 0.7722], ["B", 0.6536, 0.8176, 0.7906], ["O", 0.0019, 0.6589, 0.9133], ["O", 0.6519, 0.9134, 0.8085], ["Si", 0.3104, 0.8575, 0.9485], ["N", 0.3529, 0.6554, 0.6426], ["O", 0.3692, 0.3856, 0.6897], ["Si", 0.1724, 0.2866, 0.8896], ["O", 0.0538, 0.6894, 0.685], ["N", 0.5342, 0.6813, 0.6895], ["N", 0.7912, 0.8555, 0.7785], ["B", 0.7359, 0.3908, 0.8859], ["B", 0.854, 0.9065, 0.6963], ["N", 0.7696, 0.9019, 0.7206], ["Si", 0.9451, 0.6681, 0.7612], ["O", 0.9335, 0.8465, 0.6937], ["O", 0.1713, 0.3202, 0.9618], ["N", 0.2755, 0.6851, 0.8707], ["O", 0.859, 0.7894, 0.8289], ["O", 0.6348, 0.7581, 0.9579], ["Si", 0.5226, 0.9456, 0.807], ["Si", 0.6757, 0.6234, 0.9521], ["O", 0.6375, 0.813, 0.6361], ["B", 0.9941, 0.8394, 0.64], ["Si", 0.752, 0.2184, 0.8336], ["B", 0.3918, 0.2181, 0.9017], ["O", 0.6984, 0.1215, 0.9119], ["N", 0.0498, 0.7954, 0.7369], ["Si", 0.9671, 0.1053, 0.8453], ["B", 0.7491, 0.3326, 0.6621], ["Si", 0.5587, 0.053, 0.6665], ["O", 0.0425, 0.9216, 0.9168], ["N", 0.4926, 0.1829, 0.9094], ["N", 0.8528, 0.4328, 0.6819], ["N", 0.2131, 0.973, 0.6879], ["O", 0.3066, 0.8479, 0.9141], ["B", 0.4022, 0.229, 0.7555], ["B", 0.5915, 0.6497, 0.8515], ["N", 0.0212, 0.6171, 0.7863], ["Si", 0.5962, 0.8365, 0.7082], ["O", 0.7003, 0.4916, 0.8795], ["Si", 0.2408, 0.7052, 0.8361], ["B", 0.9593, 0.5256, 0.9042], ["Si", 0.82, 0.1036, 0.9256], ["N", 0.0344, 0.0175, 0.7505], ["O", 0.3837, 0.1952, 0.9613], ["N", 0.7886, 0.939, 0.9169], ["Si", 0.6115, 0.4859, 0.7603], ["Si", 0.515, 0.7597, 0.6592], ["N", 0.4985, 0.4504, 0.6398], ["N", 0.5265, 0.6882, 0.7859], ["N", 0.9604, 0.9476, 0.6344], ["N", 0.0201, 0.1664, 0.9122], ["B", 0.0788, 0.9357, 0.9459], ["N", 0.4619, 0.0058, 0.9586], ["Si", 0.358, 0.0465, 0.7093], ["Si", 0.1893, 0.1707, 0.7451], ["O", 0.7836, 0.569, 0.756], ["Si", 0.4001, 0.8219, 0.8913], ["Si", 0.6396, 0.7855, 0.9219], ["B", 0.0722, 0.7455, 0.8021], ["B", 0.5184, 0.5859, 0.8068], ["B", 0.0509, 0.8959, 0.756], ["O", 0.8312, 0.3078, 0.7369], ["O", 0.2248, 0.454, 0.8914], ["O", 0.147, 0.8988, 0.6391], ["B", 0.8042, 0.3988, 0.944], ["O", 0.4322, 0.2234, 0.8268], ["O", 0.5041, 0.7778, 0.9074], ["N", 0.3247, 0.1502, 0.7315], ["N", 0.6598, 0.6401, 0.9164], ["O", 0.145, 0.5439, 0.8235], ["N", 0.9404, 0.4998, 0.9589], ["B", 0.6167, 0.4512, 0.6554], ["O", 0.8388, 0.1072, 0.7633], ["O", 0.4701, 0.9521, 0.7748], ["O", 0.3007, 0.2397, 0.7734], ["O", 0.4964, 0.1213, 0.6898], ["N", 0.2203, 0.3761, 0.6424], ["N", 0.7252, 0.1891, 0.6604], ["N", 0.5604, 0.4918, 0.7955], ["B", 0.4473, 0.8971, 0.7476], ["B", 0.1804, 0.5442, 0.8833], ["B", 0.2797, 0.5159, 0.6451], ["N", 0.1325, 0.8354, 0.9576], ["O", 0.5487, 0.4895, 0.9656], ["O", 0.8439, 0.9822, 0.675], ["Si", 0.8539, 0.9766, 0.7514], ["O", 0.3873, 0.8217, 0.8226], ["O", 0.9946, 0.0557, 0.814], ["Si", 0.5256, 0.5257, 0.6984], ["N", 0.2979, 0.2511, 0.8969], ["Si", 0.593, 0.1331, 0.8885], ["N", 0.2944, 0.1598, 0.646], ["O", 0.3045, 0.7217, 0.9625], ["Si", 0.9197, 0.3656, 0.7059], ["O", 0.4654, 0.0011, 0.638], ["O", 0.024, 0.5227, 0.6388], ["N", 0.8833, 0.1593, 0.9582], ["O", 0.6022, 0.1006, 0.8205], ["O", 0.0395, 0.4967, 0.8862], ["N", 0.7004, 0.2701, 0.8656], ["O", 0.1053, 0.238, 0.8576], ["O", 0.843, 0.1443, 0.8447], ["N", 0.9279, 0.9607, 0.867], ["N", 0.8503, 0.3241, 0.804], ["Si", 0.8743, 0.267, 0.768], ["Si", 0.0658, 0.8248, 0.6996], ["Si", 0.9501, 0.5823, 0.66], ["N", 0.054, 0.0294, 0.9621], ["Si", 0.0229, 0.4694, 0.7992], ["O", 0.1535, 0.2841, 0.7329], ["B", 0.6929, 0.6044, 0.8898], ["O", 0.9339, 0.2443, 0.6875], ["N", 0.9078, 0.6915, 0.6401], ["N", 0.6819, 0.3772, 0.6422], ["O", 0.0805, 0.4681, 0.7171], ["N", 0.6514, 0.5079, 0.6834], ["B", 0.2263, 0.0221, 0.6575], ["B", 0.8365, 0.8228, 0.8556], ["Si", 0.1519, 0.4255, 0.7426], ["Si", 0.5075, 0.1752, 0.9478], ["Si", 0.3456, 0.3329, 0.6559], ["B", 0.8511, 0.1851, 0.6643], ["N", 0.535, 0.5469, 0.7366], ["O", 0.2997, 0.5509, 0.7517], ["O", 0.142, 0.7774, 0.8269], ["N", 0.5526, 0.9079, 0.6804], ["Si", 0.4839, 0.3163, 0.8005], ["N", 0.5035, 0.8074, 0.7389], ["Si", 0.9214, 0.8962, 0.8024], ["Si", 0.9493, 0.9848, 0.9032], ["Si", 0.0464, 0.1753, 0.9508], ["O", 0.3741, 0.9329, 0.7292]]}, "structure_after_r2scan": {"lattice_angstrom": [[9.567, 5.524, 0.0], [-9.567, 5.524, 0.0], [0.0, 0.0, 46.746]], "sites_fractional": [["Ga", 0.0022, 0.5045, 0.5999], ["Ga", 0.1683, 0.8395, 0.5983], ["Ga", 0.9998, 0.9983, 0.5958], ["Ga", 0.1718, 0.3374, 0.6008], ["Ga", 0.3391, 0.6707, 0.6], ["Ga", 0.3308, 0.1671, 0.6038], ["Ga", 0.5018, 0.4938, 0.6014], ["Ga", 0.6645, 0.8284, 0.5978], ["Ga", 0.4991, 0.0024, 0.5997], ["Ga", 0.6654, 0.3351, 0.6027], ["Ga", 0.8367, 0.6626, 0.6011], ["Ga", 0.8377, 0.1641, 0.599], ["N", 0.1721, 0.6725, 0.5871], ["N", 0.3332, 0.005, 0.5866], ["N", 0.1678, 0.17, 0.5867], ["N", 0.3383, 0.5033, 0.5861], ["N", 0.4996, 0.8365, 0.5856], ["N", 0.4975, 0.3251, 0.5864], ["N", 0.6691, 0.6618, 0.5869], ["N", 0.8302, 0.9979, 0.5848], ["N", 0.6714, 0.1689, 0.5883], ["N", 0.8339, 0.4975, 0.5861], ["N", 0.0008, 0.8305, 0.5841], ["N", 0.003, 0.335, 0.5876], ["Ga", 0.1678, 0.6678, 0.5448], ["Ga", 0.3332, 0.0018, 0.5448], ["Ga", 0.1687, 0.1684, 0.5449], ["Ga", 0.3348, 0.5006, 0.5448], ["Ga", 0.4992, 0.8336, 0.5443], ["Ga", 0.4995, 0.3316, 0.5453], ["Ga", 0.667, 0.6648, 0.5451], ["Ga", 0.8323, 0.9997, 0.5436], ["Ga", 0.6673, 0.168, 0.5455], ["Ga", 0.8327, 0.4996, 0.545], ["Ga", 0.9995, 0.8317, 0.5435], ["Ga", 0.001, 0.3339, 0.545], ["N", 0.0, 0.5, 0.531], ["N", 0.1667, 0.8333, 0.531], ["N", 0.0, 0.0, 0.531], ["N", 0.1667, 0.3333, 0.531], ["N", 0.3333, 0.6667, 0.531], ["N", 0.3333, 0.1667, 0.531], ["N", 0.5, 0.5, 0.531], ["N", 0.6667, 0.8333, 0.531], ["N", 0.5, 0.0, 0.531], ["N", 0.6667, 0.3333, 0.531], ["N", 0.8333, 0.6667, 0.531], ["N", 0.8333, 0.1667, 0.531], ["Ga", 0.0, 0.5, 0.4891], ["Ga", 0.1667, 0.8333, 0.4891], ["Ga", 0.0, 0.0, 0.4891], ["Ga", 0.1667, 0.3333, 0.4891], ["Ga", 0.3333, 0.6667, 0.4891], ["Ga", 0.3333, 0.1667, 0.4891], ["Ga", 0.5, 0.5, 0.4891], ["Ga", 0.6667, 0.8333, 0.4891], ["Ga", 0.5, 0.0, 0.4891], ["Ga", 0.6667, 0.3333, 0.4891], ["Ga", 0.8333, 0.6667, 0.4891], ["Ga", 0.8333, 0.1667, 0.4891], ["N", 0.1667, 0.6667, 0.4754], ["N", 0.3333, 1.0, 0.4754], ["N", 0.1667, 0.1667, 0.4754], ["N", 0.3333, 0.5, 0.4754], ["N", 0.5, 0.8333, 0.4754], ["N", 0.5, 0.3333, 0.4754], ["N", 0.6667, 0.6667, 0.4754], ["N", 0.8333, 1.0, 0.4754], ["N", 0.6667, 0.1667, 0.4754], ["N", 0.8333, 0.5, 0.4754], ["N", 0.0, 0.8333, 0.4754], ["N", 1.0, 0.3333, 0.4754], ["Ga", 0.1667, 0.6667, 0.4335], ["Ga", 0.3333, 1.0, 0.4335], ["Ga", 0.1667, 0.1667, 0.4335], ["Ga", 0.3333, 0.5, 0.4335], ["Ga", 0.5, 0.8333, 0.4335], ["Ga", 0.5, 0.3333, 0.4335], ["Ga", 0.6667, 0.6667, 0.4335], ["Ga", 0.8333, 1.0, 0.4335], ["Ga", 0.6667, 0.1667, 0.4335], ["Ga", 0.8333, 0.5, 0.4335], ["Ga", 0.0, 0.8333, 0.4335], ["Ga", 1.0, 0.3333, 0.4335], ["N", 0.0, 0.5, 0.4198], ["N", 0.1667, 0.8333, 0.4198], ["N", 0.0, 0.0, 0.4198], ["N", 0.1667, 0.3333, 0.4198], ["N", 0.3333, 0.6667, 0.4198], ["N", 0.3333, 0.1667, 0.4198], ["N", 0.5, 0.5, 0.4198], ["N", 0.6667, 0.8333, 0.4198], ["N", 0.5, 0.0, 0.4198], ["N", 0.6667, 0.3333, 0.4198], ["N", 0.8333, 0.6667, 0.4198], ["N", 0.8333, 0.1667, 0.4198], ["Ga", 0.0, 0.5, 0.378], ["Ga", 0.1667, 0.8333, 0.378], ["Ga", 0.0, 0.0, 0.378], ["Ga", 0.1667, 0.3333, 0.378], ["Ga", 0.3333, 0.6667, 0.378], ["Ga", 0.3333, 0.1667, 0.378], ["Ga", 0.5, 0.5, 0.378], ["Ga", 0.6667, 0.8333, 0.378], ["Ga", 0.5, 0.0, 0.378], ["Ga", 0.6667, 0.3333, 0.378], ["Ga", 0.8333, 0.6667, 0.378], ["Ga", 0.8333, 0.1667, 0.378], ["N", 0.1667, 0.6667, 0.3643], ["N", 0.3333, 1.0, 0.3643], ["N", 0.1667, 0.1667, 0.3643], ["N", 0.3333, 0.5, 0.3643], ["N", 0.5, 0.8333, 0.3643], ["N", 0.5, 0.3333, 0.3643], ["N", 0.6667, 0.6667, 0.3643], ["N", 0.8333, 1.0, 0.3643], ["N", 0.6667, 0.1667, 0.3643], ["N", 0.8333, 0.5, 0.3643], ["N", 0.0, 0.8333, 0.3643], ["N", 1.0, 0.3333, 0.3643], ["H", 0.3333, 1.0, 0.3425], ["H", 0.1667, 0.1667, 0.3425], ["H", 0.3333, 0.5, 0.3425], ["H", 0.5, 0.8333, 0.3425], ["H", 0.6667, 0.6667, 0.3425], ["H", 0.6667, 0.1667, 0.3425], ["H", 0.8333, 0.5, 0.3425], ["H", 0.0, 0.8333, 0.3425], ["H", 1.0, 0.3333, 0.3425], ["Ga", 0.9888, 0.4943, 0.9982], ["Ga", 0.1602, 0.8335, 0.0014], ["Ga", 0.0065, 0.0014, 0.0016], ["Ga", 0.1697, 0.3372, 0.001], ["Ga", 0.3271, 0.6722, 0.9991], ["Ga", 0.3359, 0.1694, 0.9997], ["Ga", 0.5001, 0.4946, 0.0025], ["Ga", 0.6636, 0.8283, 0.0007], ["Ga", 0.4978, 0.0015, 0.9988], ["Ga", 0.6674, 0.3331, 0.9989], ["Ga", 0.8348, 0.6668, 0.0027], ["Ga", 0.8346, 0.1649, 0.9977], ["N", 0.1567, 0.6628, 0.0135], ["N", 0.3293, 0.9981, 0.014], ["N", 0.1719, 0.1718, 0.0149], ["N", 0.3355, 0.5072, 0.0124], ["N", 0.5, 0.8346, 0.0126], ["N", 0.5015, 0.3298, 0.0153], ["N", 0.6666, 0.6673, 0.0149], ["N", 0.8327, 0.9963, 0.0125], ["N", 0.6683, 0.1635, 0.0128], ["N", 0.8279, 0.4973, 0.015], ["N", 0.9986, 0.8343, 0.0156], ["N", 0.9985, 0.3333, 0.0129], ["Ga", 0.1643, 0.6655, 0.0552], ["Ga", 0.3329, 0.0002, 0.0555], ["Ga", 0.1685, 0.1677, 0.056], ["Ga", 0.3334, 0.5013, 0.0552], ["Ga", 0.5, 0.834, 0.0551], ["Ga", 0.5007, 0.332, 0.056], ["Ga", 0.6671, 0.6671, 0.0562], ["Ga", 0.8331, 1.0, 0.055], ["Ga", 0.6672, 0.1663, 0.0547], ["Ga", 0.8323, 0.4987, 0.0559], ["Ga", 0.0002, 0.8336, 0.0567], ["Ga", 0.9992, 0.3336, 0.0549], ["N", 0.0, 0.5, 0.0693], ["N", 0.1667, 0.8333, 0.0693], ["N", 0.0, 0.0, 0.0693], ["N", 0.1667, 0.3333, 0.0693], ["N", 0.3333, 0.6667, 0.0693], ["N", 0.3333, 0.1667, 0.0693], ["N", 0.5, 0.5, 0.0693], ["N", 0.6667, 0.8333, 0.0693], ["N", 0.5, 0.0, 0.0693], ["N", 0.6667, 0.3333, 0.0693], ["N", 0.8333, 0.6667, 0.0693], ["N", 0.8333, 0.1667, 0.0693], ["Ga", 0.0, 0.5, 0.1111], ["Ga", 0.1667, 0.8333, 0.1111], ["Ga", 0.0, 0.0, 0.1111], ["Ga", 0.1667, 0.3333, 0.1111], ["Ga", 0.3333, 0.6667, 0.1111], ["Ga", 0.3333, 0.1667, 0.1111], ["Ga", 0.5, 0.5, 0.1111], ["Ga", 0.6667, 0.8333, 0.1111], ["Ga", 0.5, 0.0, 0.1111], ["Ga", 0.6667, 0.3333, 0.1111], ["Ga", 0.8333, 0.6667, 0.1111], ["Ga", 0.8333, 0.1667, 0.1111], ["N", 0.1667, 0.6667, 0.1248], ["N", 0.3333, 1.0, 0.1248], ["N", 0.1667, 0.1667, 0.1248], ["N", 0.3333, 0.5, 0.1248], ["N", 0.5, 0.8333, 0.1248], ["N", 0.5, 0.3333, 0.1248], ["N", 0.6667, 0.6667, 0.1248], ["N", 0.8333, 1.0, 0.1248], ["N", 0.6667, 0.1667, 0.1248], ["N", 0.8333, 0.5, 0.1248], ["N", 0.0, 0.8333, 0.1248], ["N", 1.0, 0.3333, 0.1248], ["Ga", 0.1667, 0.6667, 0.1667], ["Ga", 0.3333, 1.0, 0.1667], ["Ga", 0.1667, 0.1667, 0.1667], ["Ga", 0.3333, 0.5, 0.1667], ["Ga", 0.5, 0.8333, 0.1667], ["Ga", 0.5, 0.3333, 0.1667], ["Ga", 0.6667, 0.6667, 0.1667], ["Ga", 0.8333, 1.0, 0.1667], ["Ga", 0.6667, 0.1667, 0.1667], ["Ga", 0.8333, 0.5, 0.1667], ["Ga", 0.0, 0.8333, 0.1667], ["Ga", 1.0, 0.3333, 0.1667], ["N", 0.0, 0.5, 0.1804], ["N", 0.1667, 0.8333, 0.1804], ["N", 0.0, 0.0, 0.1804], ["N", 0.1667, 0.3333, 0.1804], ["N", 0.3333, 0.6667, 0.1804], ["N", 0.3333, 0.1667, 0.1804], ["N", 0.5, 0.5, 0.1804], ["N", 0.6667, 0.8333, 0.1804], ["N", 0.5, 0.0, 0.1804], ["N", 0.6667, 0.3333, 0.1804], ["N", 0.8333, 0.6667, 0.1804], ["N", 0.8333, 0.1667, 0.1804], ["Ga", 0.0, 0.5, 0.2222], ["Ga", 0.1667, 0.8333, 0.2222], ["Ga", 0.0, 0.0, 0.2222], ["Ga", 0.1667, 0.3333, 0.2222], ["Ga", 0.3333, 0.6667, 0.2222], ["Ga", 0.3333, 0.1667, 0.2222], ["Ga", 0.5, 0.5, 0.2222], ["Ga", 0.6667, 0.8333, 0.2222], ["Ga", 0.5, 0.0, 0.2222], ["Ga", 0.6667, 0.3333, 0.2222], ["Ga", 0.8333, 0.6667, 0.2222], ["Ga", 0.8333, 0.1667, 0.2222], ["N", 0.1667, 0.6667, 0.2359], ["N", 0.3333, 1.0, 0.2359], ["N", 0.1667, 0.1667, 0.2359], ["N", 0.3333, 0.5, 0.2359], ["N", 0.5, 0.8333, 0.2359], ["N", 0.5, 0.3333, 0.2359], ["N", 0.6667, 0.6667, 0.2359], ["N", 0.8333, 1.0, 0.2359], ["N", 0.6667, 0.1667, 0.2359], ["N", 0.8333, 0.5, 0.2359], ["N", 0.0, 0.8333, 0.2359], ["N", 1.0, 0.3333, 0.2359], ["H", 0.3333, 1.0, 0.2577], ["H", 0.1667, 0.1667, 0.2577], ["H", 0.3333, 0.5, 0.2577], ["H", 0.5, 0.8333, 0.2577], ["H", 0.6667, 0.6667, 0.2577], ["H", 0.6667, 0.1667, 0.2577], ["H", 0.8333, 0.5, 0.2577], ["H", 0.0, 0.8333, 0.2577], ["H", 1.0, 0.3333, 0.2577], ["O", 0.8908, 0.1326, 0.6398], ["N", 0.477, 0.5926, 0.8354], ["N", 0.8438, 0.6835, 0.9613], ["N", 0.6754, 0.3038, 0.9582], ["N", 0.7034, 0.7075, 0.8681], ["Si", 0.9785, 0.6635, 0.9478], ["Si", 0.4666, 0.6489, 0.752], ["O", 0.4989, 0.972, 0.8757], ["N", 0.8178, 0.4142, 0.9122], ["N", 0.5431, 0.3057, 0.7646], ["N", 0.0233, 0.8395, 0.7865], ["B", 0.8964, 0.0106, 0.6484], ["N", 0.0485, 0.3889, 0.772], ["B", 0.6528, 0.8203, 0.7904], ["O", 0.004, 0.6575, 0.9132], ["O", 0.6505, 0.9137, 0.8089], ["Si", 0.311, 0.8571, 0.9486], ["N", 0.351, 0.6546, 0.6426], ["O", 0.3583, 0.3911, 0.6896], ["Si", 0.1719, 0.2855, 0.8897], ["O", 0.0501, 0.6888, 0.6851], ["N", 0.5365, 0.6835, 0.6893], ["N", 0.7905, 0.859, 0.7782], ["B", 0.7331, 0.389, 0.8861], ["B", 0.8524, 0.9062, 0.6964], ["N", 0.7699, 0.9045, 0.7205], ["Si", 0.9415, 0.6703, 0.7618], ["O", 0.9323, 0.8468, 0.6934], ["O", 0.1706, 0.3189, 0.9617], ["N", 0.2738, 0.6841, 0.8709], ["O", 0.8484, 0.7905, 0.8284], ["O", 0.6357, 0.7582, 0.9581], ["Si", 0.5208, 0.9456, 0.8074], ["Si", 0.6763, 0.6234, 0.9521], ["O", 0.6345, 0.8155, 0.6359], ["B", 0.9905, 0.8385, 0.6403], ["Si", 0.7506, 0.2189, 0.8336], ["B", 0.3914, 0.2166, 0.9016], ["O", 0.6992, 0.1215, 0.9118], ["N", 0.0468, 0.7953, 0.7373], ["Si", 0.9651, 0.1053, 0.8455], ["B", 0.7466, 0.3317, 0.6619], ["Si", 0.5551, 0.0521, 0.6662], ["O", 0.04, 0.9188, 0.9167], ["N", 0.4928, 0.1818, 0.9093], ["N", 0.8535, 0.4311, 0.6811], ["N", 0.2107, 0.9717, 0.6881], ["O", 0.307, 0.8488, 0.9142], ["B", 0.4065, 0.2305, 0.7541], ["B", 0.5858, 0.6468, 0.8513], ["N", 0.0154, 0.6192, 0.7873], ["Si", 0.5957, 0.8382, 0.708], ["O", 0.6961, 0.4887, 0.8797], ["Si", 0.2378, 0.7069, 0.8364], ["B", 0.9592, 0.524, 0.9039], ["Si", 0.8198, 0.1022, 0.9256], ["N", 0.035, 0.0188, 0.7503], ["O", 0.3839, 0.1935, 0.9614], ["N", 0.7872, 0.9377, 0.9169], ["Si", 0.6062, 0.4863, 0.7603], ["Si", 0.5128, 0.7592, 0.6592], ["N", 0.4942, 0.4494, 0.6403], ["N", 0.5267, 0.6906, 0.7858], ["N", 0.9573, 0.9465, 0.6343], ["N", 0.0187, 0.1647, 0.9121], ["B", 0.0776, 0.9339, 0.9458], ["N", 0.4631, 0.0053, 0.9585], ["Si", 0.3568, 0.0477, 0.709], ["Si", 0.19, 0.1717, 0.7457], ["O", 0.7794, 0.5739, 0.757], ["Si", 0.3989, 0.8203, 0.8914], ["Si", 0.6385, 0.7841, 0.922], ["B", 0.0688, 0.7481, 0.803], ["B", 0.5119, 0.585, 0.8065], ["B", 0.0509, 0.8976, 0.7565], ["O", 0.8297, 0.3087, 0.7368], ["O", 0.2231, 0.4527, 0.8917], ["O", 0.1434, 0.8982, 0.6393], ["B", 0.805, 0.3992, 0.9437], ["O", 0.4273, 0.2185, 0.8258], ["O", 0.5017, 0.7757, 0.908], ["N", 0.3246, 0.1546, 0.7305], ["N", 0.6589, 0.639, 0.9165], ["O", 0.1431, 0.5462, 0.8236], ["N", 0.942, 0.4999, 0.9589], ["B", 0.6104, 0.4458, 0.6567], ["O", 0.8409, 0.1111, 0.763], ["O", 0.4684, 0.9516, 0.7753], ["O", 0.3033, 0.2355, 0.774], ["O", 0.4936, 0.1212, 0.6892], ["N", 0.2149, 0.3755, 0.6419], ["N", 0.7215, 0.1875, 0.66], ["N", 0.5468, 0.4868, 0.795], ["B", 0.4478, 0.8999, 0.7479], ["B", 0.1789, 0.5428, 0.8832], ["B", 0.2749, 0.515, 0.6455], ["N", 0.1327, 0.8346, 0.9575], ["O", 0.5492, 0.4898, 0.9656], ["O", 0.838, 0.9779, 0.6747], ["Si", 0.855, 0.9796, 0.7513], ["O", 0.3846, 0.8224, 0.823], ["O", 0.9936, 0.0581, 0.8142], ["Si", 0.521, 0.5235, 0.6985], ["N", 0.297, 0.2496, 0.8971], ["Si", 0.5927, 0.1311, 0.8884], ["N", 0.2898, 0.1595, 0.6463], ["O", 0.305, 0.7211, 0.9624], ["Si", 0.9174, 0.3643, 0.7057], ["O", 0.4612, 0.9992, 0.6378], ["O", 0.026, 0.5269, 0.6384], ["N", 0.883, 0.1576, 0.9583], ["O", 0.6008, 0.1006, 0.8207], ["O", 0.0372, 0.4941, 0.8855], ["N", 0.6992, 0.2693, 0.8657], ["O", 0.1045, 0.2369, 0.8578], ["O", 0.8423, 0.1456, 0.8448], ["N", 0.923, 0.9593, 0.867], ["N", 0.8491, 0.3244, 0.804], ["Si", 0.8738, 0.2699, 0.7679], ["Si", 0.0631, 0.8238, 0.7], ["Si", 0.9481, 0.5817, 0.6599], ["N", 0.0542, 0.0283, 0.9619], ["Si", 0.0201, 0.472, 0.7994], ["O", 0.1562, 0.288, 0.7347], ["B", 0.6898, 0.6024, 0.8898], ["O", 0.9269, 0.2385, 0.688], ["N", 0.9044, 0.6904, 0.6401], ["N", 0.6817, 0.3789, 0.642], ["O", 0.0788, 0.466, 0.7164], ["N", 0.6354, 0.4853, 0.6854], ["B", 0.2227, 0.0215, 0.6578], ["B", 0.829, 0.8221, 0.8555], ["Si", 0.1516, 0.4296, 0.7426], ["Si", 0.5081, 0.1747, 0.9477], ["Si", 0.3401, 0.3341, 0.6562], ["B", 0.8458, 0.1813, 0.6644], ["N", 0.5301, 0.5475, 0.7365], ["O", 0.298, 0.5592, 0.7512], ["O", 0.1376, 0.7775, 0.828], ["N", 0.5493, 0.9075, 0.6802], ["Si", 0.4687, 0.3104, 0.7994], ["N", 0.5046, 0.8119, 0.7388], ["Si", 0.9189, 0.8991, 0.8024], ["Si", 0.9479, 0.9832, 0.903], ["Si", 0.0462, 0.1737, 0.9507], ["O", 0.375, 0.9378, 0.7296]]}, "definitions": "The barrier for holes is the channel's valence edge less the insulator's, and that for electrons is the insulator's conduction edge less the channel's. By our own rule, the glass's valence edge passes over one filled level for every 20 anions, which in oxides usually puts it 0.2 to 0.7 eV under the highest, and with nitrogen can put it further. Its conduction edge passes over up to as many empty levels that are spread over fewer than ten atoms.", "run_times": ["r²SCAN and HSE06 on the channel's crystal (4 atoms): 11 s on 16 vCPUs (Intel Xeon).", "melt, quench and vibrations of the glass with PET-MAD, 6 runs (134 atoms): 2,565 to 3,136 s each on 4 vCPUs (AMD EPYC).", "r²SCAN relaxation of the glass in the DFT code, 6 runs (134 atoms): 119 to 272 s each on 16 vCPUs (AMD EPYC).", "levels of the glass in the DFT code, once with HSE06 and twice with dielectric-dependent PBE0, 6 runs (134 atoms): 158 to 208 s each on 16 vCPUs (AMD EPYC).", "melt and quench of the insulator on the channel with PET-MAD, 10 runs (314 atoms): 810 to 2,029 s each on 16 vCPUs (AMD EPYC, Intel Xeon).", "r²SCAN relaxation of the stack in the DFT code, 10 runs (404 atoms): 629 to 1,217 s each on 16 vCPUs (Intel Xeon)."]}